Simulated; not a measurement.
{"formula": "Sr2Ag4SnGe3", "space_group": "P-4m2", "property": "relaxed structure and formation energy", "method": {"name": "r²SCAN", "program": "dft", "known_error": "On alloys and other crystals with few anions or none in our tests, it missed measured formation enthalpies by 0.05 eV per atom and volumes by 1.5% on average. Its competing phases and elements may have used any of our builds. Put on one zero, their energies agreed within 0.13 meV per atom in nine of ten, but about one magnetic run in fifty ended in another state."}, "notes": ["A learned potential took the relaxation's first steps, and DFT finished it. No distortion of lower symmetry was looked for, except any that an order of spins or orbitals brings, so the crystal may be unstable against one.", "The values with spin–orbit coupling rest on a further run, with no atom moved. All the others leave it out.", "The hull is built from a list of measured and predicted phases of these elements, in the same method. Most of those were relaxed by a learned potential and then loosely by DFT, which in a few left the potential's cell as it was.", "In our tests the cohesive energies of 22 transition metals missed by 0.4 eV per atom on average, and a compound carries its elements' errors in proportion.", "The states at the Fermi level are averaged over about 0.1 eV.", "A label such as Ag1 counts that element's sites, in the structure's order.", "The formation energy is relative to fcc Sr (ferromagnetic in r²SCAN, unlike the real metal; the moments lower that metal by about 8 meV per Sr atom), fcc Ag, grey Sn and diamond Ge.", "Our list of phases has no other structure of this formula, so none was compared.", "r²SCAN puts grey tin, the reference for Sn, about 0.1 eV per atom too far below white tin, the metal (against the real difference in Mehl et al., arXiv:2010.07168). So a metal's formation energy can be about 0.1 eV too high for each Sn atom, as our fit to measured intermetallics also finds, with a wide scatter. That changes its energy above the hull only where elemental Sn is a competing phase."], "structure": {"cell": {"a": 4.47, "c": 11.333}, "sites": [["Sr", "2g", 0, 0.5, 0.2363], ["Ag", "1a", 0, 0, 0], ["Ag", "1b", 0.5, 0.5, 0], ["Ag", "2g", 0, 0.5, 0.6463], ["Sn", "1c", 0.5, 0.5, 0.5], ["Ge", "1d", 0, 0, 0.5], ["Ge", "2g", 0, 0.5, 0.8722]], "relaxed_in": "r²SCAN", "before_relaxation": {"source": "a calculated one from the Alexandria database", "space_group": "P-4m2", "cell": {"a": 4.525, "c": 11.381}, "sites": [["Sr", "2g", 0, 0.5, 0.2376], ["Ag", "1a", 0, 0, 0], ["Ag", "1b", 0.5, 0.5, 0], ["Ag", "2g", 0, 0.5, 0.6457], ["Sn", "1c", 0.5, 0.5, 0.5], ["Ge", "1d", 0, 0, 0.5], ["Ge", "2g", 0, 0.5, 0.8724]]}}, "values": {"formation_energy_eV_per_atom": -0.295, "energy_above_hull_meV_per_atom": 72, "cohesive_energy_eV_per_atom": 3.29, "band_gap_eV": 0.0, "states_at_fermi_level_per_eV_per_atom": 0.39, "unenhanced_sommerfeld_coefficient_mJ_per_K2_per_mol_of_atoms": 0.91, "density_g_per_cm3": 6.92, "volume_Å3_per_atom": 22.64, "magnetic_order": "none", "formation_energy_with_spin_orbit_eV_per_atom": -0.296, "band_gap_with_spin_orbit_eV": 0.0, "states_at_fermi_level_with_spin_orbit_per_eV_per_atom": 0.38, "dimensions_of_bonding": 3, "is_polar": false, "nearest_neighbours_Å": {"Ag–Ge": 2.56, "Ag–Sn": 2.78, "Sr–Ge": 3.39}, "neighbours": {"Sr": "6 Ge (4 at 3.39 and 2 at 3.73 Å), 8 Ag (4 at 3.43 and 4 at 3.49 Å) and 2 Sn at 3.73 Å [1 more Ge at 4.13 Å]", "Ag1 and Ag2": "4 Ge at 2.66 Å, 4 Ag at 3.16 Å and 4 Sr at 3.49 Å", "Ag3": "3 Ge (1 at 2.56 and 2 at 2.78 Å), 2 Sn at 2.78 Å and 4 Sr at 3.43 Å", "Sn": "4 Ag at 2.78 Å, 4 Ge at 3.16 Å and 4 Sr at 3.73 Å [distorted cuboctahedron]", "Ge1": "4 Ag at 2.78 Å, 4 Sn at 3.16 Å and 4 Sr at 3.73 Å [distorted cuboctahedron]", "Ge2": "5 Ag (1 at 2.56 and 4 at 2.66 Å) and 4 Sr at 3.39 Å"}, "lowest_mixture_of_other_formulas": [{"formula": "SrAg2Ge2", "space_group": "I4/mmm", "share_of_atoms": 0.75, "formation_energy_eV_per_atom": -0.362, "structure_is_from": "the Materials Project"}, {"formula": "SrAg2Sn2", "space_group": "I4/mmm", "share_of_atoms": 0.25, "formation_energy_eV_per_atom": -0.381, "structure_is_from": "the Materials Project"}], "energy_above_that_mixture_meV_per_atom": 72}, "notes_on_the_results": {"notes": ["No lower state came from starting with parallel or opposed spins."]}, "run_times": {"relaxation_and_ground_state": ["The learned potential PET-MAD, first guess at the structure, which DFT may not use (10 atoms): 19 s on 4 vCPUs (AMD EPYC).", "r²SCAN single point, 10 runs: from 11 s (10 atoms, 144 k-points, light settings) to 49 s (20 atoms, 72 k-points, spin-polarised, light settings) on 4 vCPUs (AMD EPYC), summing to 4.0 min.", "r²SCAN single point (20 atoms, 72 k-points, spin-polarised, light settings): 25 s on 16 vCPUs (AMD EPYC).", "r²SCAN relaxation (10 atoms, 196 k-points, 6 steps): 14 s on 16 vCPUs (AMD EPYC).", "r²SCAN single point with band energies (10 atoms, 196 k-points, bands at 121 k-points): 11 s on 16 vCPUs (AMD EPYC).", "r²SCAN single point with density of states (10 atoms, 147 k-points, 1,176-point k-mesh for the density of states): 10 s on 16 vCPUs (AMD EPYC).", "r²SCAN+SOC single point with density of states (10 atoms, 147 k-points, 1,176-point k-mesh for the density of states): 47 s on 16 vCPUs (AMD EPYC).", "Together these used 46 vCPU-minutes."]}}